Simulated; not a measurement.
{"formula": "Sr4GaSb4", "space_group": "P4_2/nmc", "property": "relaxed structure and formation energy", "method": {"name": "r²SCAN+rVV10", "program": "dft"}, "notes": ["A learned potential took the relaxation's first steps, and DFT finished it. No distortion of lower symmetry was looked for, except any that an order of spins or orbitals brings, so the crystal may be unstable against one.", "The values with spin–orbit coupling rest on a further run, with no atom moved. All the others leave it out.", "The hull is built from a list of measured and predicted phases of these elements, in the same method. Most of those were relaxed by a learned potential and then loosely by DFT, which in a few left the potential's cell as it was.", "The states at the Fermi level are averaged over about 0.1 eV.", "Our list of phases has no other structure of this formula, so none was compared."], "structure": {"origin_choice": 2, "cell": {"a": 9.503, "c": 6.862}, "sites": [["Sr", "8g", 0.25, 0.0129, 0.5497], ["Ga", "2a", 0.75, 0.25, 0.75], ["Sb", "8g", 0.25, 0.5123, 0.0375]], "relaxed_in": "r²SCAN+rVV10", "before_relaxation": {"source": "a calculated one from the Alexandria database", "space_group": "P4_2/nmc", "origin_choice": 2, "cell": {"a": 9.59, "c": 6.929}, "sites": [["Sr", "8g", 0.25, 0.0124, 0.5492], ["Ga", "2a", 0.75, 0.25, 0.75], ["Sb", "8g", 0.25, 0.5115, 0.0363]]}}, "values": {"formation_energy_eV_per_atom": -1.043, "energy_above_hull_meV_per_atom": 44, "cohesive_energy_eV_per_atom": 3.49, "band_gap_eV": 0.0, "states_at_fermi_level_per_eV_per_atom": 0.47, "unenhanced_sommerfeld_coefficient_mJ_per_K2_per_mol_of_atoms": 1.11, "density_g_per_cm3": 4.86, "volume_Å3_per_atom": 34.42, "magnetic_order": "none", "formation_energy_with_spin_orbit_eV_per_atom": -1.049, "band_gap_with_spin_orbit_eV": 0.0, "states_at_fermi_level_with_spin_orbit_per_eV_per_atom": 0.42, "dimensions_of_bonding": 3, "is_polar": false, "nearest_neighbours_Å": {"Ga–Sb": 2.69, "Sr–Ga": 3.24}, "neighbours": {"Sr": "1 Ga at 3.24 Å and 6 Sb (3 at 3.36, 2 at 3.42 and 1 at 3.52 Å)", "Ga": "4 Sb at 2.69 Å and 4 Sr at 3.24 Å", "Sb": "1 Ga at 2.69 Å and 6 Sr (3 at 3.36, 2 at 3.42 and 1 at 3.52 Å)"}, "lowest_mixture_of_other_formulas": [{"formula": "Sr3GaSb3", "space_group": "P2_1/c", "share_of_atoms": 0.778, "formation_energy_eV_per_atom": -1.065, "structure_is_from": "the Materials Project"}, {"formula": "SrSb", "space_group": "P-62m", "share_of_atoms": 0.222, "formation_energy_eV_per_atom": -1.161, "structure_is_by_analogy": true}], "energy_above_that_mixture_meV_per_atom": 44}, "notes_on_the_results": {"notes": ["The formation energy is relative to fcc Sr (ferromagnetic in r²SCAN+rVV10, unlike the real metal; the moments lower that metal by about 8 meV per Sr atom), α-Ga and rhombohedral Sb.", "No moments survive from a start with parallel spins."], "on_the_method": {"known_error": "On compounds with a large volume per atom in our tests, it missed measured formation enthalpies by 0.06 eV per atom and volumes by 1.7% on average. Its competing phases and elements may have used any of our builds. Put on one zero, their energies agreed within 0.13 meV per atom in nine of ten, but about one magnetic run in fifty ended in another state."}}, "run_times": {"relaxation_and_ground_state": ["The learned potential PET-MAD, first guess at the structure, which DFT may not use (18 atoms): 22 s on 4 vCPUs (Intel Xeon).", "r²SCAN+rVV10 single point, 2 runs (18 atoms): 23 s (54 k-points, light settings) and 54 s (16 k-points, spin-polarised) on 4 vCPUs.", "r²SCAN+rVV10 single point, 2 runs (18 atoms): 11 s (54 k-points, spin-polarised, light settings) and 17 s (144 k-points) on 16 vCPUs (AMD EPYC).", "r²SCAN+rVV10 relaxation (18 atoms, 72 k-points, 5 steps): 24 s on 16 vCPUs (Intel Xeon).", "r²SCAN+rVV10 single point with band energies (18 atoms, 72 k-points, bands at 66 k-points): 26 s on 16 vCPUs (AMD EPYC).", "r²SCAN+rVV10 single point with density of states (18 atoms, 45 k-points, 360-point k-mesh for the density of states): 18 s on 16 vCPUs (AMD EPYC).", "r²SCAN+rVV10+SOC single point with density of states (18 atoms, 45 k-points, 360-point k-mesh for the density of states): 54 s on 16 vCPUs (AMD EPYC).", "Together these used 47 vCPU-minutes."]}}